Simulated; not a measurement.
{"property": "adsorption energy", "adsorbate": "SiBr4", "adsorbate_name": "silicon tetrabromide", "adsorbate_formula": "Br4Si", "surface": "bare monoclinic HfO₂(-111)", "series": ["Adsorption of the compounds SiX4 on bare monoclinic HfO₂(-111), changing the ligands", "Adsorption of SiBr4 on bare oxides, changing the oxide", "Adsorption of SiBr4 on monoclinic HfO₂(-111), changing how the surface is ended"], "definition": "The energy of the slab with one adsorbate, less those of the relaxed clean slab and the free adsorbate, so that a negative one means binding. It has no zero-point, thermal or spin–orbit term.", "method": "Plane-wave PAW DFT, with a dipole correction and Gaussian smearing of 0.01 eV, extrapolated to none. r²SCAN+rVV10 relaxed the slabs at a cutoff of 570 eV with the Γ point. rev-vdW-DF2, RPBE-D3, HSE06-D3 and ωB97M-V are self-consistent single points on those structures, at 510 eV (570 for ωB97M-V). D3 is the dftd3 library's, with zero damping for RPBE and Becke–Johnson damping for HSE06. The free adsorbate is in a box, at Γ. The DFT code's cutoffs are the middle of a smooth edge, and its single points have its search for lower electronic states. The slab's runs have no spin, and that with the adsorbate was tested for a magnetic state.", "slab": "The slab was cut from the bulk crystal, with 3 trilayers, of which the lowest is held. Its back is bare and relaxed. Its cell has 72 O and 36 Hf, and one adsorbate on one side, which is 0.76 per nm².", "search": "The learned potential PET-MAD with D3 and another learned potential proposed poses from 208 starts and 48 further moves. DFT took a few steps in 12 trials, and went on to relax 3. The search was for the whole molecule, and didn't look for its reactions, whose products may lie much lower. Starts were put in contact, so a barrier may lie between the gas and a structure here.", "known_errors": "Against 25 measured energies of small molecules on bare MgO, TiO₂ and ZnO, r²SCAN+rVV10 passed our check. It missed them by 0.12 eV on average (20% of their mean), always binding too strongly, and changes between like cases by 0.08 eV (23%). The other methods' errors in the energies were 9% in rev-vdW-DF2, 17% in RPBE-D3, 24% in HSE06-D3 and 19% in ωB97M-V. None of those adsorbates had Br or Si, so this case counts as unchecked. In 76 adsorptions of molecules on silicon and, less often, its oxide and nitride, mostly weak ones, the mean differences from our values corrected to CCSD(T) were 8% (0.05 eV) for r²SCAN+rVV10, 10% for rev-vdW-DF2, 12% for ωB97M-V, 15% for RPBE-D3 and 17% for HSE06-D3. In 70 random cases, two searches that were at least as thorough as this one differed by over 0.05 eV in five (by up to 1.2 eV, or about 50%), and in a sixth only one of them found a minimum with the molecule whole. So a lower structure is missed in a few per cent or more. In 25 cases, 1.3 to 2 times the area moved the energy by 0.02 eV on average (1%), and 0.19 at most. In 27 cases on nine crystalline faces, a slab half as thick again moved it by 0.01 eV on average (1%) and 0.08 at most, but on rutile TiO₂(110) the thickness moved it by up to 0.3 eV (12%).", "adsorption_energy_eV": {"r²SCAN+rVV10": -1.35, "rev-vdW-DF2": -0.99, "RPBE-D3": -0.8, "HSE06-D3": -1.71, "ωB97M-V": -1.34}, "agreement": "The 5 functionals agree on the sign. They span 0.91 eV, or 67% of r²SCAN+rVV10's value.", "lower_product_from_another_start": {"about": "So in r²SCAN+rVV10 the whole adsorbate is at best metastable. The barrier to this wasn't calculated and may be high, and other products may lie lower.", "binding": "It is split into Br3Si (bonded to the surface's Hf and O) and Br (bonded to the surface's Hf). Within the adsorbate 1 Br–Si bond opened.", "energy_from_the_same_zero_eV": {"r²SCAN+rVV10": -3.16, "rev-vdW-DF2": -2.67, "RPBE-D3": -2.48, "HSE06-D3": -3.47, "ωB97M-V": -3.35}}, "in_r²SCAN+rVV10": {"geometry": {"about": "A bond here is a distance within 0.4 Å of the sum of two covalent radii, or 0.3 Å with H.", "binding": "3 of its Br are each bonded to 1 Hf of the surface; its Si is bonded to 1 O of the surface. Within the slab 1 Hf–O bond opened.", "bonds_to_the_surface": {"adsorbate Br (which had bonds to 1 Si) to surface Hf (which had bonds to 6 O)": {"ang": [2.81, 2.86, 2.95], "bond_index_ICOBI": [0.38, 0.37, 0.26]}, "adsorbate Si (which had bonds to 4 Br) to surface O (which had bonds to 3 Hf)": {"ang": [1.72], "bond_index_ICOBI": [0.65]}}, "height_of_its_lowest_Br_over_the_outermost_O_ang": 1.51, "its_most_changed_bonds_free_and_adsorbed_ang": {"Br–Si": [[2.194, 2.347], [2.194, 2.327], [2.194, 2.326], [2.194, 2.28]]}, "largest_move_in_the_slab_but_for_H_ang": {"O": 0.71}, "shortest_distance_to_its_periodic_images_ang": 8.5}, "parts_of_the_energy_eV": {"straining_the_slab": 1.37, "straining_the_adsorbate": 1.94, "joining_the_two_in_those_shapes": -4.66}, "rVV10's_term_within_the_whole_eV": -0.59, "bader_charges_e": {"net_on_the_adsorbate's_atoms": 0.15, "at_its_closest_bonds_before_and_after": {"adsorbate Si (which had bonds to 4 Br)": [2.72, 2.77], "surface O (which had bonds to 3 Hf)": [-1.39, -1.56], "adsorbate Br (which had bonds to 1 Si)": [-0.68, -0.65], "surface Hf (which had bonds to 6 O)": [2.69, 2.65]}}, "dipole_of_the_free_adsorbate_debye": 0.01, "shift_of_the_vacuum_level_on_adsorption_eV": 0.56, "vibrations": {"about": "Harmonic and unscaled. The slab is fixed but for atoms bonded to the adsorbate (unless 6.5 or more times as heavy as their partner), so some modes are partly the slab's. The zero-point change is with all of it fixed. The adsorbed list has only modes with over 12% of their kinetic energy on the adsorbate, so it may lack the Si–O stretching against the surface, in which mostly the slab's lighter atom moves. Modes against the surface are rough, and those under 100 cm⁻¹ aren't listed.", "free_per_cm": [489, 486, 486, 244, 134, 134, 134], "adsorbed_per_cm": [710, 488, 433, 392, 378, 314, 195, 193, 169, 167, 162, 160, 153, 142, 109, 101], "change_of_zero_point_energy_on_adsorption_eV": 0.02}, "other_relaxed_structures": [{"binding": "2 of its Br are each bonded to 1 Hf of the surface.", "closest_bonds": ["adsorbate Br (which had bonds to 1 Si) to surface Hf (which had bonds to 6 O), 3.18 Å", "adsorbate Br (which had bonds to 1 Si) to surface Hf (which had bonds to 6 O), 3.23 Å"], "energy_from_the_same_zero_eV": -0.92}], "structure": {"about": "In Å, from the slab's nearest atom, with z along the outward normal.", "cell_ang": [[11.87, 0.0, 0.0], [-4.945, 11.033, 0.0], [0.0, 0.0, 30.0]], "adsorbate": ["Si -0.09 -0.14 1.71", "Br 0.94 1.86 2.06", "Br 1.11 -2.16 1.62", "Br -0.33 -0.48 4.00", "Br -2.41 -0.13 1.48"], "nearest_atoms_of_the_slab": ["O 0.00 0.00 0.00", "Hf 0.82 -2.67 -1.13", "Hf -1.80 0.04 -1.31", "Hf 1.39 1.58 -0.85", "O -3.74 -0.56 -1.25", "O 0.21 3.43 -0.55", "O 2.91 0.59 -0.04", "O 2.76 -1.94 -1.19", "O -0.46 -4.16 -0.49", "O -2.91 1.80 -1.22", "O -3.39 -3.02 -0.03", "O 1.99 -4.31 -1.04", "O 2.64 3.19 -0.93"]}}, "orbital_levels_from_the_vacuum_eV": {"about": "A thin slab's edges differ from a thick crystal's, and may be those of either face. An empty level within 1.2 eV of the vacuum is left out.", "r²SCAN+rVV10": {"clean_slab_over_the_whole_zone": {"highest_filled": -6.84, "lowest_empty": -2.36}, "free_adsorbate": {"highest_filled": -7.7, "lowest_empty": -2.33}, "clean_slab_on_the_mesh": {"highest_filled": -6.86, "lowest_empty": -2.3}, "with_the_adsorbate_on_the_mesh": {"highest_filled": -7.19, "lowest_empty": -3.36, "shares_of_those_on_the_adsorbate": [0.92, 0.72]}}, "HSE06": {"clean_slab_over_the_whole_zone": {"highest_filled": -7.52, "lowest_empty": -1.91}, "free_adsorbate": {"highest_filled": -8.27, "lowest_empty": -2.16}, "with_the_adsorbate_on_the_mesh": {"highest_filled": -7.72, "lowest_empty": -3.09, "shares_of_those_on_the_adsorbate": [0.93, 0.75]}}}, "runs_below": "They are those on the slab with its adsorbate, and any that ran out of memory. The references' had like inputs, and are left out with their warnings. The first steps were stopped after six on purpose, which the DFT code can call a failure.", "run_times": ["relaxations with a learned potential, and not DFT (113 atoms): 22 s on one shared H100.", "search for poses with the learned potential PET-MAD-S 1.6.0 and D3 (113 atoms): 1,439 s on 16 vCPUs (AMD EPYC).", "r²SCAN+rVV10 first steps from several poses in the DFT code, 4 runs (113 atoms): 342 to 1,397 s each on 8 vCPUs (AMD EPYC, Intel Xeon).", "r²SCAN+rVV10 relaxation, 2 runs (113 atoms): 216 to 502 s each on 8 vCPUs (Intel Xeon).", "r²SCAN+rVV10 forces at displaced structures, for vibrations, in the DFT code (113 atoms): 4,291 s on 8 vCPUs (Intel Xeon).", "run in the DFT code that needed more memory, 3 runs: 281 to 2,120 s each on 8 vCPUs (AMD EPYC, Intel Xeon).", "r²SCAN+rVV10 single point, 2 runs (113 atoms): 157 to 661 s each on 16 vCPUs (AMD EPYC, Intel Xeon).", "r²SCAN+rVV10 single point (113 atoms): 446 s on 8 vCPUs (Intel Xeon).", "rev-vdW-DF2 and RPBE single points, 2 runs (113 atoms): 43 to 45 s each on 8 vCPUs (AMD EPYC).", "HSE06 single point, 2 runs (113 atoms): 929 to 1,278 s each on 8 vCPUs (Intel Xeon).", "ωB97M-V single point (113 atoms): 2,224 s on 16 vCPUs (AMD EPYC).", "ωB97M-V single point (113 atoms): 2,694 s on 8 vCPUs (AMD EPYC)."]}